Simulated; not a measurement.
{"formula": "YFe6Ga6", "space_group": "Immm", "property": "a calculation that gave no result", "of": {"calculation": "magnetocrystalline anisotropy", "settings": {"functional": "r2SCAN", "self-consistent": false}}, "method": {"name": "magnetocrystalline anisotropy, for the crystal as relaxed in r²SCAN", "program": "dft"}, "notes": ["The remaining notes are on the crystal's structure and ground state.", "r²SCAN can give a metal moments that are too large, or that the real one lacks, and can choose the wrong order."], "structure": {"cell": {"a": 5.009, "b": 8.553, "c": 8.627}, "sites": [["Y", "2a", 0, 0, 0], ["Fe", "4h", 0, 0.2579, 0.5], ["Fe", "8k", 0.25, 0.25, 0.25], ["Ga", "4g", 0, 0.3338, 0], ["Ga", "4i", 0, 0, 0.3459], ["Ga", "4j", 0.5, 0, 0.1884]], "relaxed_in": "r²SCAN", "starting_structure": "a calculated one from the Materials Project"}, "ground_state": {"method": "r²SCAN", "program": "dft", "energy_above_hull_meV_per_atom": 0, "magnetic_order": "ferromagnetic"}, "notes_on_the_results": {"notes": ["The anisotropy is not settled, since the spins' response to spin–orbit coupling comes out unstable. An unstable response may be the method's fault, or the calculated collinear order may be no minimum."]}, "run_times": {"this_calculation": ["r²SCAN single point with force-theorem magnetic anisotropy, stopped by an error, 3 runs (13 atoms, 300 k-points, spin-polarised): 68 to 99 s each on 16 vCPUs, summing to 4.0 min."]}}